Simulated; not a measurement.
{"formula": "La2MnAgC", "space_group": "P4/mmm", "property": "orbital make-up of the electronic states", "method": {"name": "r²SCAN, with Löwdin's projections of the states", "program": "our DFT code", "known_error": "In our tests on 61 crystals, our DFT code and VASP agreed within 0.05 eV on a centre and 1 point on a share nine times in ten, but another choice of orbitals often changes a share by 10 to 60% of itself, and typically moves a centre by 0.1 eV, or by 0.3 for an early metal's d and 0.7 for a metal's p."}, "notes": ["Our DFT code projects the states on free atoms' orbitals, made orthogonal by Löwdin's method, and our own script averages over energy, so counts and shares are approximate.", "A shell's centre is the mean energy of the middle 80% of its filled states, over all its element's atoms, and its marks are the means around their 10% and 90% points. Its count includes its share of the bonds, so a formally empty shell has one too.", "Energies are from the Fermi level, and states are counted down to −12 eV, or −17 for La 5d and C 2p. A shell may have gaps between its marks, so its centre is a mean and needn't be a level. Weight in a distant band can pull a mark far out, and the centre too.", "Densities of states are of both spins, and are converged to about 5%, except beside narrow peaks and in dips. Those at the Fermi level are averaged over about 0.1 eV, so beside a steep edge they take in its tail.", "The rest of the states lies in shells that aren't named, such as most elements' outer s, or in no orbital, as between the atoms. Most metals' empty p shells aren't projected on, so their neighbours' counts and shares take in part of that weight.", "The d shell of La is wide enough to take in part of the neighbours' states, so its weight in the filled states and at the Fermi level can be too high.", "The f shell of La is empty in the free atom, so its count is mixed in from other states, and its weight in the filled states and at the Fermi level depends much on the projection.", "The remaining notes are on the crystal's structure and ground state.", "r²SCAN can give a metal moments that are too large, or that the real one lacks, and can choose the wrong order."], "structure": {"cell": {"a": 5.357, "c": 3.947}, "sites": [["La", "2e", 0, 0.5, 0.5], ["Mn", "1a", 0, 0, 0], ["Ag", "1c", 0.5, 0.5, 0], ["C", "1b", 0, 0, 0.5]], "relaxed_in": "r²SCAN", "starting_structure": "a calculated one from the Alexandria database"}, "values": {"filled_shells": {"La 5d": {"electrons_per_atom": 2.2, "centre_eV": -1.97, "lower_mark_eV": null, "upper_mark_eV": -0.3}, "La 4f": {"electrons_per_atom": 0.2, "centre_eV": -1.74, "lower_mark_eV": -5.2, "upper_mark_eV": -0.3}, "Mn 3d": {"electrons_per_atom": 5.5, "centre_eV": -2.78, "lower_mark_eV": -4.0, "upper_mark_eV": -1.0}, "Ag 4d": {"electrons_per_atom": 9.7, "centre_eV": -5.01, "lower_mark_eV": -5.2, "upper_mark_eV": -4.8}, "C 2p": {"electrons_per_atom": 3.4, "centre_eV": -2.42, "lower_mark_eV": -4.4, "upper_mark_eV": -0.9}}, "states_at_the_fermi_level_per_eV_per_atom": 0.66, "mean_states_per_eV_per_atom_in_ranges_from_the_fermi_level": {"−1.5 to 0 eV": 0.73, "−0.3 to 0 eV": 0.44, "0 to 0.3 eV": 0.77, "0 to 1.5 eV": 0.75}, "shares_at_the_fermi_level_percent": {"La 5d": 56, "Mn 3d": 16, "La 4f": 5, "C 2p": 2, "Ag 4d": 2, "the rest": 19}, "states_at_the_fermi_level_per_eV_per_atom_of_its_element": {"La 5d": 0.92, "La 4f": 0.084, "Mn 3d": 0.52, "Ag 4d": 0.075, "C 2p": 0.08}}, "ground_state": {"method": "r²SCAN", "program": "our DFT code", "energy_above_hull_meV_per_atom": 7, "magnetic_order": "antiferromagnetic"}, "notes_on_the_results": {"notes": ["Part of La 5d lies far down, among the s bands, which pull its lower mark down to −6.0 eV, so that isn't given as a value.", "Within 1.5 eV of the Fermi level the density of states, per eV and atom and averaged over about 0.1 eV, is highest (1.23) at +0.90 eV. Within 1.5 eV of the Fermi level it is lowest (0.39) at +0.60 eV."]}, "run_times": {"this_property": ["Our DFT code, r²SCAN single point with density of states (10 atoms, 245 k-points, 1,296-point k-mesh for the density of states, spin-polarised): 25 s on 16 vCPUs (AMD EPYC)."]}}